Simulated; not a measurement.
{"formula": "ZrTi3N4", "space_group": "Pm-3m", "property": "Bader charges", "method": {"name": "r²SCAN, with Bader's analysis of the density", "program": "our DFT code", "known_error": "In our tests on over 100 crystals, our DFT code's and VASP's mean charges of an element differed by 0.01 e in the median, and by about 0.3 e at most, in perchlorates, where our DFT code's match a calculation with all the electrons."}, "notes": ["A Bader charge is not an oxidation state: in a salt it's usually smaller, and in an alloy it also counts how the atoms share the space.", "Our own script averages the atoms' charges, and gives any maximum of the density on a bond between two like atoms of a non-metal or metalloid to those atoms.", "Electrons between the atoms, as in an electride, count as an atom's unless the density has a maximum there."], "values": {"mean_charges_e": {"Zr": 2.13, "Ti": 1.8, "N": -1.88}, "mean_basin_volumes_Å3": {"Zr": 10.1, "Ti": 8.2, "N": 11.8}}, "structure": {"cell": {"a": 4.343}, "sites": [["Zr", "1a", 0, 0, 0], ["Ti", "3c", 0, 0.5, 0.5], ["N", "1b", 0.5, 0.5, 0.5], ["N", "3d", 0.5, 0, 0]], "relaxed_in": "r²SCAN", "starting_structure": "an ordered model of a disordered alloy, made by putting other elements into a structure from the Materials Project or the Crystallography Open Database and relaxing it with the learned potential PET-OMat"}, "ground_state": {"method": "r²SCAN", "program": "our DFT code", "energy_above_hull_meV_per_atom": 74, "magnetic_order": "none"}, "run_times": {"this_property": ["Our DFT code, r²SCAN single point with Bader charges (8 atoms, 1,024 k-points): 8 s on 4 vCPUs (AMD EPYC)."]}}